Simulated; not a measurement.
{"formula": "AgCoF5", "space_group": "C2/m", "property": "phonon spectrum", "method": {"name": "harmonic phonons by finite displacements in r²SCAN+U", "program": "Our DFT code for the forces and phonopy 4.13 for the interpolation, with our own scripts for the force constants and sums", "known_error": "In our tests of r²SCAN, 11 of 136 crystals with a measured structure had an imaginary mode, and in 7 crystals whose lowest mode was at 20i to 73i cm⁻¹, VASP's lay within 9 cm⁻¹ of it."}, "notes": ["The force constants are from frozen waves at 6 distinct wavevectors, on a superlattice that is at least 7 Å across.", "The LO–TO splitting is from Born charges and ε∞ found by perturbation theory in our DFT code with PBEsol+U, on the crystal as relaxed in PBEsol+U, with a U of 5 eV on Ag and 3.32 eV on Co, so the longitudinal modes and the highest frequency are less sure than the rest.", "The optical frequencies at Γ are without the shift of the longitudinal modes.", "The zone's boundary is listed only where a wave doubles the cell.", "The dispersion's lines are in the reciprocal axes of the conventional cell, and run from Γ up to the wave that doubles the primitive cell. A point with * is interpolated, which is least sure for the lowest branches, and can make a real mode imaginary. At ζ = 0 the longitudinal modes have their shift for that direction. On a superlattice under 10 Å across, a low mode with * can be off by half or more, as one was in our test of HfVGe.", "A negative frequency is an imaginary one.", "Wavevectors q are in the reciprocal axes of the conventional cell. After ≡ comes the shortest equivalent one.", "The remaining notes are on the crystal's structure and ground state.", "r²SCAN+U can choose the wrong magnetic order, or give one to a crystal that really has none."], "caution": "Some of these results are doubtful; see the notes after them.", "structure": {"cell": {"a": 7.273, "b": 7.869, "c": 3.855, "beta": 116.03}, "sites": [["Ag", "2a", 0, 0, 0], ["Co", "2b", 0, 0.5, 0], ["F", "2d", 0, 0.5, 0.5], ["F", "4g", 0, 0.2658, 0], ["F", "4i", 0.2029, 0, 0.75]], "relaxed_in": "r²SCAN+U (U = 2.3 eV on Co)", "starting_structure": "a calculated one from the Alexandria database"}, "values": {"has_imaginary_modes": true, "most_imaginary_frequency_cm-1": -49, "most_imaginary_at": "q = (1, 0, 1/2)", "highest_frequency_cm-1": 642, "optical_frequencies_at_gamma_cm-1": [-37, 98, 142, 143, 159, 176, 185, 205, 224, 249, 265, 303, 357, 395, 454, 526, 534, 553], "highest_longitudinal_frequency_at_gamma_cm-1": 642, "frequencies_at_zone_boundary_cm-1": {"q = (1, 0, 1/2)": [-49, 84, 96, 103, 106, 107, 135, 170, 175, 196, 229, 238, 274, 306, 348, 383, 416, 470, 475, 551, 580], "q = (0, 0, 1/2)": [-40, 42, 54, 66, 104, 108, 157, 174, 193, 214, 218, 240, 288, 297, 340, 379, 392, 473, 475, 550, 584], "q = (1/2, 1/2, 1/2)": [31, 45, 95, 98, 98, 130, 171, 173, 177, 211, 222, 239, 251, 301, 329, 372, 433, 449, 466, 564, 600], "q = (1, 0, 0) ≡ (0, 1, 0)": [55, 67, 74, 83, 83, 127, 150, 153, 177, 184, 191, 192, 262, 264, 336, 362, 453, 473, 526, 527, 558], "q = (1/2, 1/2, 0)": [65, 68, 85, 94, 124, 133, 149, 161, 164, 176, 177, 236, 251, 279, 296, 321, 440, 455, 526, 563, 598]}, "dispersion_cm-1": {"(ζ, 0, 0)": {"ζ = 0": [-37, 0, 0, 0, 104, 142, 143, 168, 176, 189, 205, 224, 256, 265, 303, 363, 395, 526, 534, 540, 553], "ζ = 1/4*": [20, 36, 40, 60, 101, 140, 141, 168, 175, 180, 199, 223, 257, 278, 310, 342, 408, 526, 529, 544, 555], "ζ = 1/2*": [49, 63, 84, 89, 104, 128, 137, 159, 171, 177, 191, 218, 259, 297, 319, 324, 424, 517, 526, 544, 557], "ζ = 3/4*": [61, 66, 79, 95, 98, 123, 142, 154, 169, 185, 186, 205, 260, 277, 333, 343, 441, 494, 526, 534, 558], "ζ = 1": [55, 67, 74, 83, 83, 127, 150, 153, 177, 184, 191, 192, 262, 264, 336, 362, 453, 473, 526, 527, 558]}, "(0, ζ, 0)": {"ζ = 0": [-37, 0, 0, 0, 98, 142, 143, 159, 176, 185, 224, 225, 249, 265, 304, 357, 395, 454, 526, 534, 642], "ζ = 1/4*": [-12, 13, 23, 77, 92, 134, 149, 161, 174, 185, 221, 224, 251, 264, 287, 357, 405, 454, 526, 543, 630], "ζ = 1/2*": [6, 41, 66, 82, 132, 137, 140, 160, 164, 186, 203, 212, 256, 263, 284, 358, 428, 454, 526, 554, 599], "ζ = 3/4*": [39, 60, 79, 86, 111, 129, 143, 157, 171, 185, 190, 200, 260, 263, 315, 360, 453, 457, 527, 544, 568], "ζ = 1": [55, 67, 74, 83, 83, 127, 150, 153, 177, 184, 191, 192, 262, 264, 336, 362, 453, 473, 526, 527, 558]}, "(0, 0, ζ)": {"ζ = 0": [-37, 0, 0, 0, 108, 142, 143, 159, 176, 203, 205, 224, 254, 265, 303, 383, 395, 454, 534, 553, 593], "ζ = 1/8*": [-34, 13, 30, 61, 117, 123, 144, 160, 189, 205, 211, 224, 250, 273, 302, 381, 392, 457, 527, 553, 594], "ζ = 1/4*": [-28, 26, 53, 87, 91, 126, 150, 166, 196, 210, 218, 227, 271, 287, 301, 379, 386, 464, 510, 552, 592], "ζ = 3/8*": [-32, 36, 63, 64, 95, 120, 155, 172, 194, 214, 217, 235, 286, 298, 323, 381, 383, 471, 488, 551, 587], "ζ = 1/2": [-40, 42, 54, 66, 104, 108, 157, 174, 193, 214, 218, 240, 288, 297, 340, 379, 392, 473, 475, 550, 584]}}, "density_of_states": {"bin_width_cm-1": 40, "percent_of_modes": [2, 10, 12, 11, 10, 12, 5, 7, 4, 3, 4, 6, 3, 4, 6, 1], "percent_imaginary": 0.7}, "mean_frequency_cm-1": null, "zero_point_energy_meV_per_atom": null, "vibrational_entropy_J_per_K_mol_atoms": null, "isochoric_heat_capacity_J_per_K_mol_atoms": null}, "ground_state": {"method": "r²SCAN+U", "program": "our DFT code", "energy_above_hull_meV_per_atom": 8, "magnetic_order": "antiferromagnetic"}, "notes_on_the_results": {"notes": ["There are imaginary modes at 3 of the 6 wavevectors that were calculated. The lowest calculated mode is 49i cm⁻¹ at q = (1, 0, 1/2). It has 100% of its kinetic energy on F. F moves furthest. So the crystal would distort at 0 K, unless zero-point motion prevents it. Heat can make such a structure stable, which harmonic phonons can't show.", "The sums over the modes don't count as values, since they need every mode to be real. With every imaginary mode, which is 0.7% of all, taken as a real one of the same size, the sums over the zone give a mean frequency of 256 cm⁻¹, a zero-point energy of 47.7 meV per atom, and at 298 K an entropy of 27.8 and a heat capacity of 21.3 J/(K·mol of atoms).", "The forces are those of its calculated antiferromagnetic order at 0 K.", "The remaining notes are on the crystal's structure and ground state.", "The crystal's relaxation began in space group Immm with 7 atoms in the primitive cell, and didn't keep that symmetry.", "The crystal has moments on Ag, which has no U, and in our tests on such compounds the gap in r²SCAN+U was typically a third of HSE06's."]}, "run_times": {"this_property": ["Our DFT code, r²SCAN+U single point, 71 runs (spin-polarised): from 16 s (14 atoms, 128 k-points) to 3.0 min (28 atoms, 64 k-points) on 16 vCPUs, summing to 81 min.", "Our DFT code, PBEsol+U single point, 4 runs (14 atoms, spin-polarised): from 7 s (30 k-points, light settings) to 19 s (48 k-points) on 4 vCPUs (Intel Xeon), summing to 48 s.", "Our DFT code, PBEsol+U single point (14 atoms, 243 k-points, spin-polarised): 7 s on 16 vCPUs (Intel Xeon).", "Our DFT code, PBEsol+U search for the lowest filling of the orbitals, 2 runs (14 atoms, 18 k-points, spin-polarised, light settings): 5 to 45 s each on 4 vCPUs (Intel Xeon).", "Our DFT code, PBEsol+U relaxation (14 atoms, 48 k-points, spin-polarised, 6 steps): 9 s on 16 vCPUs (Intel Xeon).", "Our DFT code, PBEsol+U single point with band energies, 2 runs (14 atoms, 243 k-points, spin-polarised): 10 s (bands at 28 k-points) and 25 s (bands at 91 k-points) on 16 vCPUs (Intel Xeon).", "Our DFT code, PBEsol+U DFPT permittivity and Born charges with their ground state (14 atoms, 128 k-points, further k-points of its own for the field's response, spin-polarised): 1.9 min on 16 vCPUs (Intel Xeon).", "phonopy, phonon spectrum and thermal properties from given force constants (7 atoms): 2 s on 4 vCPUs (AMD EPYC).", "phonopy, phonon density of states from given force constants (7 atoms): 2 s on 4 vCPUs (AMD EPYC).", "phonopy, phonon dispersion from given force constants (7 atoms): 2 s on 4 vCPUs (AMD EPYC).", "Together these used 23 vCPU-hours."]}}